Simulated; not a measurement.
{"formula": "Sc6Sn2CO", "space_group": "Fm-3m", "property": "plasma frequency and Fermi velocity", "method": {"name": "r²SCAN", "program": "The DFT code and BoltzTraP2 26.3.1", "known_error": "In our tests on 28 metals, its plasma frequencies missed the measured ones by 13% in the median and were mostly too high, most of all in the magnets Fe and FeSn, at 1.7 and 2.6 times the measured."}, "notes": ["BoltzTraP2 interpolated the bands from 286 irreducible k-points. The sums over the Fermi surface are at 300 K, without spin–orbit coupling. The plasma frequency is Drude's, unscreened. All electrons are taken to have one mean free path λ, which isn't calculated. Correlations that make electrons heavier are left out."], "values": {"plasma_frequency_eV": 2.58, "rms_fermi_velocity_1e5_m_per_s": 3.16, "resistivity_times_mean_free_path_1e-16_ohm_m2": 25.5}, "structure": {"cell": {"a": 8.955}, "sites": [["Sc", "24e", 0.2481, 0, 0], ["Sn", "8c", 0.25, 0.25, 0.25], ["C", "4a", 0, 0, 0], ["O", "4b", 0.5, 0.5, 0.5]], "relaxed_in": "r²SCAN", "starting_structure": "a calculated one from the Alexandria database"}, "ground_state": {"method": "r²SCAN", "program": "dft", "energy_above_hull_meV_per_atom": 17, "magnetic_order": "none"}, "notes_on_the_results": {"notes": ["On their own k-mesh, these sums have 0.46 states per eV and atom at the Fermi level."]}, "run_times": {"this_property": ["r²SCAN single point with band energies, 2 runs (10 atoms, 7×7×7 k-mesh): 14 s (bands at 56 k-points) and 15 s (bands at 22 k-points) on 4 vCPUs (AMD EPYC).", "r²SCAN single point with band energies, 5 runs (10 atoms, 7×7×7 k-mesh): from 8 s (bands at 120 k-points) to 17 s (bands at 320 k-points) on 16 vCPUs (AMD EPYC), summing to 65 s.", "BoltzTraP2, band interpolation and Boltzmann transport, 4 runs (10 atoms, 5 bands): from 4 s (22 irreducible k-points) to 5 s (286 irreducible k-points) on 4 vCPUs (AMD EPYC), summing to 18 s.", "Together these used 20 vCPU-minutes."]}}